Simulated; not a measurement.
{"formula": "RbVSbI6", "space_group": "P312", "property": "Bader charges", "method": {"name": "r²SCAN+U+rVV10 (U = 1 eV on V), with Bader's analysis of the density", "program": "our DFT code", "known_error": "In our tests on over 100 crystals, our DFT code's and VASP's mean charges of an element differed by 0.01 e in the median, and by about 0.3 e at most, in perchlorates, where our DFT code's match a calculation with all the electrons."}, "notes": ["A Bader charge is not an oxidation state: in a salt it's usually smaller, and in an alloy it also counts how the atoms share the space.", "Our own script averages the atoms' charges, and gives any maximum of the density on a bond between two like atoms of a non-metal or metalloid to those atoms.", "The values leave out spin–orbit coupling.", "The remaining notes are on the crystal's structure and ground state.", "In our tests on five chlorides and bromides, the gap in r²SCAN with a U was up to 1.5 eV too narrow.", "With spin–orbit coupling a gap in r²SCAN+U+rVV10 is usually too narrow, so it needn't be nearer the real one than the gap without.", "r²SCAN+U+rVV10 can choose the wrong magnetic order, or give one to a crystal that really has none."], "caution": "The crystal's structure or ground state is in some doubt; see the notes after the results.", "structure": {"cell": {"a": 7.594, "c": 7.807}, "sites": [["Rb", "1a", 0, 0, 0], ["V", "1d", "1/3", "2/3", 0.5], ["Sb", "1f", "2/3", "1/3", 0.5], ["I", "6l", 0.0161, 0.3766, 0.7175]], "relaxed_in": "r²SCAN+U+rVV10 (U = 1 eV on V)", "starting_structure": "a calculated one from the Alexandria database"}, "values": {"mean_charges_e": {"Rb": 0.83, "V": 1.24, "Sb": 1.08, "I": -0.53}, "mean_basin_volumes_Å3": {"Rb": 30.2, "V": 13.5, "Sb": 23.2, "I": 51.6}}, "ground_state": {"method": "r²SCAN+U+rVV10", "program": "our DFT code", "energy_above_hull_meV_per_atom": 54, "magnetic_order": "antiferromagnetic"}, "notes_on_the_results": {"notes": ["The basins leave out 3% of the cell, where the density is under 0.001 electrons per bohr³.", "The remaining notes are on the crystal's structure and ground state.", "The spins lie 7.6 Å or more apart and hardly couple, so they would be paramagnetic at all but the lowest temperatures.", "The ground state's band edges weren't searched for again with spin–orbit coupling, so its gap with that may be too wide."]}, "run_times": {"this_property": ["Our DFT code, r²SCAN+U+rVV10 single point with Bader charges (18 atoms, 90 k-points, spin-polarised): 1.7 min on 16 vCPUs (AMD EPYC)."]}}